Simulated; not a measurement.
{"step": "AlH(CH3)2Cl* → Al(CH3)2Cl* + H*", "face": "γ-TiAl(110)", "about": "Part of a network of reactions for the thermal atomic layer deposition of TiAl on itself. The slab was cut from the crystal at rev-vdW-DF2's lattice (a = 2.808, c = 4.064 Å), and is 8.4 Å thick, with its lowest 57% of atoms held and Al outermost. Its indices are those of the usual four-atom cell, whose a is √2 times that one. In rev-vdW-DF2 it had the lowest surface energy, by only 1 to 3%, of 8 endings of 5 low-index faces that aren't polar, each in its smallest cell, at chemical potentials midway between those of the film's equilibria with its two neighbouring solids. In rev-vdW-DF2's tests of this slab with Cl, CO and an adatom, a finer k-mesh than the energies' moved an energy of adsorption by up to 0.02 eV (1.3%), a wider cell (where the site was the same) by 0.02 eV (1.4%), and more held layers by 0.09 eV (6.0%), where the percentages are of those energies' mean size. The film is taken to be this form of the crystal, though it may grow in another, or be amorphous. The clean slab has no moment in rev-vdW-DF2, but r²SCAN+rVV10 has a magnetic state that is 5 meV an atom lower, which isn't used.", "method": "Plane-wave PAW DFT in our DFT code. rev-vdW-DF2 made the structures and vibrations, from starts that learned potentials proposed, and r²SCAN+rVV10, optB88-vdW and RPBE are single points on those structures. optB88-vdW is close kin to rev-vdW-DF2, so their agreement shows little, and RPBE has no dispersion, so it binds large fragments too weakly. A star marks what is adsorbed. Each fragment is alone in its cell on a clean face, where a film that grows is crowded and rough. Energies are electronic, with no zero-point energy unless they say so. The slab is Al48Ti36, with its lowest 48 atoms held, in a cell of 1.37 nm² by 25 Å, with a dipole correction. Its k-mesh is 2×2 shifted for structures and 3×3 for energies, which are extrapolated from a Gaussian smearing of 0.2 eV. Each energy had a search for lower electronic states. rev-vdW-DF2's also tested for a magnet, and the other methods have spin only where it found one. Wavenumbers are with the slab held still, so by the reduced mass the stretch of a bond to one of its atoms is too low, by up to about half where that atom is much the lighter. Reactants and products are each at their lowest found, and apart, from runs that aren't among those timed here. For a metal complex that any cycle doses, a whole silane, H2, O2, O3 and N2O, that is only among the forms in which it lands from the gas. Atoms count as bonded within 1.22 times the sum of their covalent radii plus 0.1 Å, and hollows of different stacking aren't told apart.", "search": "The learned potential PET-MAD began 18 scans and 40 guesses with the bonds half made, and refined the lowest, which it also tried at 24 other places. Another learned potential climbed from 32 copies of the lowest tops. DFT tried 3 of the lowest paths, and a lower one may exist. Moves between sites and conformers are taken to be faster than the step. One calculator jumped between all these structures, which is the likely cause of any warning on its trajectory's energy.", "known_errors": ["Against 15 barriers of small molecules on Ru, Rh, Ir and NiAl, derived from measurements (three are those of functionals that match molecular beams, one of them RPBE), the mean absolute error was 0.41 eV (46% of the mean size) in rev-vdW-DF2, 0.50 (55%) in r²SCAN+rVV10, 0.35 (39%) in optB88-vdW and 0.16 (18%) in RPBE. On average rev-vdW-DF2 put the 7 from the gas 0.56 eV (77%) too low, the 5 splittings on the surface 0.29 eV (31%) too low and the 3 recombinations 0.28 eV (22%) too high. In rev-vdW-DF2, 29 differences between them of over 0.2 eV (0.87 on average) were 58% off, and 86% had the right sign. So rev-vdW-DF2 missed our pass mark (0.2 eV and 25%, with differences under 50% off and 85% right in sign). RPBE met it. Trends between faces are barely tested. No measured case had a halogen, a precursor or a large ligand, or was on Mo or a silicide.", "In all 26 whole reactions that were checked against tabulated enthalpies (of metal halides, carbonyls and RuO₄), all four methods put the way from the gaseous precursor to the film too far uphill, by a mean 1.6 to 1.9 eV a molecule (47% to 57% of the mean size). Their spread doesn't show this error, and how it's shared among the steps is unknown.", "A random 162 steps were searched again on PET-MAD alone, about three times as hard and from another seed. In rev-vdW-DF2 its top was over 0.1 eV lower (about 14% of a typical barrier) in 24, and that much higher in 11. Only 10 of the lower ones were converged saddles that lead to the products, and those were at most 0.5 eV lower.", "As a test of the program alone, VASP made r²SCAN+rVV10 single points on the same structures for 1099 steps of smaller fragments without spin. Its barriers differed from our DFT code's by a mean 0.004 eV (0.6% of their mean size), and by at most 0.03."], "outcome": "The top is a saddle that was converged on DFT's forces, with a negative curvature along its mode. DFT relaxations from its two sides gave the structures before and after it. Those could stop at 0.05 eV/Å, so either may be a shelf and no true minimum. The Al–H distance is already 2.05 Å in the minimum before this saddle, as such a bond is stretched in the reactant too.", "top_above_the_reactants_eV": {"rev-vdW-DF2": 0.01, "r²SCAN+rVV10": 0.02, "optB88-vdW": 0.0, "RPBE": 0.0, "range": "0.02 eV, of values near zero (0.02 eV without RPBE)"}, "reaction_energy_eV": {"rev-vdW-DF2": -0.48, "r²SCAN+rVV10": -0.45, "optB88-vdW": -0.5, "RPBE": -0.55, "range": "0.10 eV, 20% of their mean size (0.05 eV without RPBE)", "signs": "agree"}, "rates": {"about": "By transition-state theory, at kT/h over the highest in free energy of the top and the two sides, with no tunnelling, diffusion or count of equivalent paths. Where two fragments meet, a constant is per site, and is to be multiplied by both coverages. The adsorbate's atoms vibrate harmonically on a rigid slab, with imaginary modes and those under 50 cm⁻¹ raised to that, which understates the entropy of what is loosely bound.", "°C": [200, 300, 400], "forward": {"rev-vdW-DF2_zero_point_change_to_the_top_eV": 0.0, "rev-vdW-DF2_prefactor_over_the_top_at_300_°C_per_s": "1.7e+12", "log10_rate_constant_per_s": {"rev-vdW-DF2": [12.1, 12.1, 12.2], "r²SCAN+rVV10": [12.0, 12.0, 12.1], "optB88-vdW": [12.2, 12.2, 12.2], "RPBE": [12.2, 12.2, 12.2], "range": [0.2, 0.2, 0.1], "range_without_RPBE": [0.2, 0.2, 0.1]}}, "backward": {"rev-vdW-DF2_zero_point_change_to_the_top_eV": 0.01, "rev-vdW-DF2_prefactor_over_the_top_at_300_°C_per_s": "9.9e+11", "log10_rate_constant_per_s": {"rev-vdW-DF2": [6.8, 7.7, 8.3], "r²SCAN+rVV10": [6.9, 7.8, 8.4], "optB88-vdW": [6.6, 7.6, 8.2], "RPBE": [6.1, 7.1, 7.8], "range": [0.8, 0.7, 0.6], "range_without_RPBE": [0.3, 0.2, 0.2]}}}, "in_rev-vdW-DF2": {"apart": {"AlH(CH3)2Cl*": "Al to 4 Al and 1 Ti; C to 1 Al (×2); H to 2 Ti", "Al(CH3)2Cl*": "Al to 4 Al and 1 Ti; C to 1 Al; Cl to 1 Al", "H*": "H to 1 Al and 2 Ti"}, "along_the_path": {"before": {"eV_against_the_top_on_the_structures_mesh": 0.0, "parting_Al1–H11_Å": 2.05, "bonded": "Al to 4 Al and 1 Ti; C to 1 Al (×2); H to 2 Ti"}, "top": {"eV_against_the_top_on_the_structures_mesh": 0.0, "parting_Al1–H11_Å": 2.06, "bonded": "Al to 4 Al and 1 Ti; C to 1 Al (×2); H to 1 Al and 2 Ti"}, "after": {"eV_against_the_top_on_the_structures_mesh": -0.32, "parting_Al1–H11_Å": 2.25, "bonded": "Al to 2 Al and 1 Ti; C to 1 Al; Cl to 1 Al; H to 1 Al and 2 Ti"}}, "at_the_top": {"bonds_to_the_slab_Å": {"Al1–Al(s)": [2.76, 2.81, 3.01, 3.04], "Al1–Ti(s)": [2.8], "C2–Al(s)": [2.15], "C6–Al(s)": [2.39], "H11–Ti(s)": [1.86, 1.89], "H11–Al(s)": [1.96]}, "own_bonds_Å": {"Al1–C2": 2.25, "Al1–C6": 2.09, "Al1–Cl10": 2.2}, "bader_charge_e": -1.69, "bader_charges_e": {"Al1": 1.66, "C2": -0.89, "C6": -0.85, "Cl10": -0.83}, "work_function_eV": {"clean": 4.29, "with_it": 4.33}, "d_band_centre_of_the_bonded_atoms_when_clean_eV": 1.13, "largest_move_of_a_slab_atom_Å": 0.31, "wavenumbers_cm-1": "27 64 78 115 139 155 201 203 212 234 290 382 418 456 502 526 573 624 654 1172 1195 1221 1295 1370 1383 1395 1404 2884 2891 2922 2931 3010 3015", "structure_Å": "Al1 0.00 0.00 1.54; C2 1.68 -1.24 2.38; H3 1.34 -0.58 3.20; H4 2.77 -1.16 2.50; H5 1.38 -2.26 2.65; C6 -1.42 -1.26 2.43; H7 -1.29 -0.71 3.38; H8 -2.52 -1.31 2.35; H9 -1.05 -2.29 2.58; Cl10 0.08 1.74 2.88; H11 0.21 -1.26 -0.08; Ti(s) 0.01 0.17 -1.26; Al(s) 2.13 -1.22 0.28; Al(s) -2.12 -1.20 0.15; Al(s) 2.02 1.61 -0.02; Al(s) -2.06 1.59 -0.03; Ti(s) -0.01 -2.63 -1.36"}}, "doubts": ["Some of these results are doubtful; see the notes after them."], "notes_on_the_results": {"doubts": ["AlH(CH3)2Cl* is 0.19 eV higher in rev-vdW-DF2 in the lowest pose found with no bond past the usual limit.", "On a rigid slab the saddle has no imaginary mode, so its lowest one is left out of the rates."]}, "run_times": ["a search for a fragment's poses with the learned potential PET-MAD (95 atoms): 694 s on 16 vCPUs (AMD EPYC).", "a search for a step's saddles with the learned potential PET-MAD (95 atoms): 658 s on 16 vCPUs (AMD EPYC).", "rev-vdW-DF2 search for a saddle and its ends in our DFT code, with the learned potential PET-MAD choosing the steps, 5 runs (95 atoms): 189 to 1,343 s each on 16 vCPUs (AMD EPYC, Intel Xeon).", "rev-vdW-DF2 relaxation of a slab in our DFT code (84 atoms): 24 s on 16 vCPUs (AMD EPYC).", "rev-vdW-DF2 single point on a slab in our DFT code, with a search for lower electronic states, 3 runs (84 to 95 atoms): 22 to 330 s each on 16 vCPUs (AMD EPYC).", "r²SCAN+rVV10 single point on a slab in our DFT code, with a search for lower electronic states, 2 runs (84 to 95 atoms): 85 to 158 s each on 16 vCPUs (AMD EPYC).", "optB88-vdW single point on a slab in our DFT code, with a search for lower electronic states, 2 runs (84 to 95 atoms): 35 to 240 s each on 16 vCPUs (AMD EPYC, Intel Xeon).", "RPBE single point on a slab in our DFT code, with a search for lower electronic states, 2 runs (84 to 95 atoms): 26 to 33 s each on 16 vCPUs (AMD EPYC).", "searches for saddles and their ends with a learned potential, and not DFT (95 atoms): 18 s on one shared H100.", "rev-vdW-DF2 force constants of an adsorbate by finite differences in our DFT code, 2 runs (95 atoms): 387 to 755 s each on 16 vCPUs (AMD EPYC, Intel Xeon)."]}